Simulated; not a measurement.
{"formula": "SrFe3O(PO4)3", "space_group": "P2_1/m", "property": "surface energy and band edges", "of": {"face": "(0 0 1)", "terminations": ["O, with O at 0.18 Å and 2 O at 0.40 Å beneath it as cut", "O, with O at 1.17 Å and P at 1.38 Å beneath it as cut"]}, "method": {"name": "r²SCAN+U (U = 2.5 eV on Fe) on a slab, with HSE06 for the band edges that are marked so", "program": "dft", "known_error": "Magnets with a gap are untested, and on ten faces of other crystals ionisation energies were on average 0.8 eV too low in r²SCAN and 0.4 eV off in HSE06, and up to 1.7 and 1.1 too low. No slab in those tests had a U."}, "notes": ["The slab was started in the crystal's magnetic order, and no other was tried at the face.", "The band edges are the crystal's own, and leave out the face's states in the gap, which either side may hold.", "The moments are sizes, for each element's outermost atoms, however deep those lie. Each is within a sphere whose radius is about 0.4 of its atom's shortest bond, so a change in that bond at the face changes the value by that alone.", "The cut parts a slightly buckled plane of atoms, and a face that ends in the whole plane can have very different values.", "The cut breaks 6.2 Fe–O (1.93 to 1.99 Å) and 4.1 Sr–O (2.60 Å) bonds per nm², for the two new faces together.", "The slab's two sides differ, so its energy and stress are their means, and any pair of numbers is in the order of the terminations.", "With a U, the d or f electrons at a face may have several states, and no other was sought.", "The slab is bare and stoichiometric. A learned potential (PET-OMat) chose its cut and starting positions, from which r²SCAN+U relaxed it, with its middle held. A reconstruction may have been missed.", "The remaining notes are on the crystal's structure and ground state.", "In our tests on oxides, the gap in r²SCAN with a U missed measured ones by 0.5 eV on average, and was about as often too wide as too narrow.", "r²SCAN+U can choose the wrong magnetic order, or give one to a crystal that really has none."], "caution": "The crystal's structure or ground state is in some doubt; see the notes after the results.", "values": {"mean_surface_energy_J_per_m2": 0.79, "ionisation_energy_eV": [8.6, 7.86], "electron_affinity_eV": [6.29, 5.55], "ionisation_energy_hse06_eV": [9.45, 8.69], "electron_affinity_hse06_eV": [6.14, 5.38], "filled_surface_states_above_valence_top_eV": 0.74, "mean_tensile_surface_stress_averaged_over_directions_N_per_m": 2.6, "outer_atoms_move_out_from_slab_middle_A": [{"O": 0.15}, {"O": -0.08}], "moment_within_spheres_of_topmost_atoms_μB": [{"Fe": 3.86}, {"Fe": 3.82}], "their_moment_within_spheres_in_the_crystal_μB": [{"Fe": 3.94}, {"Fe": 3.9}]}, "structure": {"cell": {"a": 7.594, "b": 6.377, "c": 10.347, "beta": 99.67}, "sites": [["Sr", "2e", 0.3326, 0.25, 0.7983], ["Fe", "2a", 0, 0, 0], ["Fe", "2e", 0.3474, 0.25, 0.1974], ["Fe", "2e", 0.7883, 0.25, 0.44], ["P", "2e", 0.2156, 0.25, 0.4807], ["P", "2e", 0.6857, 0.25, 0.1148], ["P", "2e", 0.7453, 0.25, 0.7626], ["O", "2e", 0.0236, 0.25, 0.4042], ["O", "2e", 0.1228, 0.25, 0.0904], ["O", "2e", 0.3475, 0.25, 0.3861], ["O", "2e", 0.494, 0.25, 0.0395], ["O", "2e", 0.6497, 0.25, 0.2584], ["O", "2e", 0.7973, 0.25, 0.6271], ["O", "2e", 0.9215, 0.25, 0.8662], ["O", "4f", 0.2097, 0.5527, 0.9097], ["O", "4f", 0.2467, 0.0594, 0.5745], ["O", "4f", 0.3686, 0.5613, 0.2119]], "relaxed_in": "r²SCAN+U (U = 2.5 eV on Fe)", "starting_structure": "a measured one from the Crystallography Open Database", "slab": {"atoms": 120, "thickness_A": 30.6, "surface_cell": {"a": 6.38, "b": 7.59, "gamma": 90.0}}}, "ground_state": {"method": "r²SCAN+U", "program": "dft", "energy_above_hull_meV_per_atom": 0, "magnetic_order": "ferrimagnetic", "kind_of_order_is_decided_in_this_method": false}, "notes_on_the_results": {"notes": ["The remaining notes are on the crystal's structure and ground state.", "The magnetic order is undecided, since the lowest states are too close to rank with confidence."]}, "run_times": {"this_property": ["The learned potential PET-OMat, first guess at the structure, which DFT may not use (40 atoms): 13 s on 4 vCPUs (AMD EPYC).", "The learned potential PET-OMat, screening and relaxations of candidate slabs, 4 runs: from 2.8 min (at most 96 atoms, 1 face) to 10 min (at most 200 atoms, 6 faces) on 16 vCPUs (AMD EPYC), summing to 23 min.", "r²SCAN+U relaxation in a fixed cell, 6 runs (spin-polarised, cell with vacuum): from 82 s (80 atoms, 6 k-points, 6 steps) to 4.1 min (120 atoms, 9 k-points, 8 steps) on 16 vCPUs (AMD EPYC), summing to 14 min.", "r²SCAN+U single point, 16 runs (spin-polarised): from 24 s (40 atoms, 36 k-points) to 17 min (120 atoms, 45 k-points, cell with vacuum) on 16 vCPUs (AMD EPYC), summing to 41 min.", "r²SCAN+U single point with band energies, 4 runs (spin-polarised): from 15 s (40 atoms, 18 k-points, bands at 1 k-point) to 5.7 min (120 atoms, 12 k-points, bands at 16 k-points, cell with vacuum) on 16 vCPUs (AMD EPYC), summing to 16 min.", "HSE06 single point with band energies (40 atoms, 18 k-points, bands at 6 k-points, spin-polarised): 2.1 min on 16 vCPUs (AMD EPYC).", "HSE06 single point, 3 runs (80 atoms, 4 k-points, spin-polarised, cell with vacuum): 2.8 to 3.6 min each on 16 vCPUs (AMD EPYC), summing to 9.4 min.", "Together these used 28 vCPU-hours.", "These runs were for 4 cuts of its faces together."]}}